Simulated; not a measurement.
{"formula": "BaZn6Al2", "space_group": "P4/mmm", "property": "plasma frequency and Fermi velocity", "method": {"name": "r²SCAN", "program": "The DFT code and BoltzTraP2 26.3.1", "known_error": "In our tests on 28 metals, its plasma frequencies missed the measured ones by 13% in the median and were mostly too high, most of all in the magnets Fe and FeSn, at 1.7 and 2.6 times the measured."}, "notes": ["BoltzTraP2 interpolated the bands from 300 irreducible k-points. The sums over the Fermi surface are at 300 K, without spin–orbit coupling. The plasma frequency is Drude's, unscreened. All electrons are taken to have one mean free path λ, which isn't calculated. Correlations that make electrons heavier are left out."], "values": {"plasma_frequency_eV": 5.52, "rms_fermi_velocity_1e5_m_per_s": 8.62, "resistivity_times_mean_free_path_1e-16_ohm_m2": 14.8, "lowest_plasma_frequency_eV": 3.56, "highest_plasma_frequency_eV": 6.28, "resistivity_times_mean_free_path_along_best_axis_1e-16_ohm_m2": 11.7, "resistivity_times_mean_free_path_along_worst_axis_1e-16_ohm_m2": 31.2}, "structure": {"cell": {"a": 4.508, "c": 8.32}, "sites": [["Ba", "1a", 0, 0, 0], ["Zn", "1b", 0, 0, 0.5], ["Zn", "1d", 0.5, 0.5, 0.5], ["Zn", "4i", 0, 0.5, 0.3233], ["Al", "2h", 0.5, 0.5, 0.1644]], "relaxed_in": "r²SCAN", "starting_structure": "a calculated one from the Alexandria database"}, "ground_state": {"method": "r²SCAN", "program": "dft", "energy_above_hull_meV_per_atom": 121, "magnetic_order": "none"}, "notes_on_the_results": {"notes": ["The plasma frequency is 6.28 eV in the ab plane and 3.56 along c, with a root mean square of 5.52. On their own k-mesh, these sums have 0.29 states per eV and atom at the Fermi level.", "The resistivity times λ is 11.7 × 10⁻¹⁶ Ω m² in the ab plane and 31.2 along c, with a harmonic mean of 14.8."]}, "run_times": {"this_property": ["r²SCAN single point with band energies (9 atoms, 294 k-points, bands at 54 k-points): 18 s on 4 vCPUs (Intel Xeon).", "r²SCAN single point with band energies, 4 runs (9 atoms, 294 k-points): from 5 s (bands at 126 k-points) to 11 s (bands at 320 k-points) on 16 vCPUs, summing to 32 s.", "BoltzTraP2, band interpolation and Boltzmann transport, 3 runs (9 atoms, 5 bands): from 7 s (54 irreducible k-points) to 12 s (300 irreducible k-points) on 4 vCPUs (AMD EPYC), summing to 27 s.", "Together these used 12 vCPU-minutes."]}}